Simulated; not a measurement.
{"formula": "HgGeBr2", "space_group": "R3m", "property": "refractive index and optical absorption", "method": {"name": "r²SCAN+rVV10 by independent particles, moved to HSE06's gap, without excitons, local fields, phonons or spin–orbit coupling", "program": "dft", "known_error": "In our tests on 54 crystals with direct gaps over 1.2 eV, it missed the refractive index measured below the gap by 3% on average, while Abbe numbers were about a quarter too high, and absorption near the edge was often only half the measured."}, "notes": ["If p, d or f levels of Hg form a band edge, spin–orbit coupling mixes them, which can shrink the spread between polarisations.", "The onsets share the error of HSE06's gap. In our tests on 150 semiconductors to which it gave 1 to 4 eV, HSE06 missed the measured gap by 0.3 eV on average, and was up to about 1 eV too narrow in ionic ones.", "The remaining notes are on the crystal's structure and ground state.", "The gap of a halide in r²SCAN+rVV10 is typically 25 to 35% too narrow, by our tests."], "caution": "The crystal's structure or ground state is in some doubt; see the notes after the results.", "structure": {"cell": {"a": 3.91, "c": 27.828}, "sites": [["Hg", "3a", 0, 0, 0], ["Ge", "3a", 0, 0, 0.1669], ["Br", "3a", 0, 0, 0.5598], ["Br", "3a", 0, 0, 0.774]], "relaxed_in": "r²SCAN+rVV10", "starting_structure": "a calculated one from the Alexandria database"}, "values": {"refractive_index_at_long_wavelengths": 2.53, "electronic_permittivity": 6.39, "refractive_index_at_589_nm": 2.77, "refractive_index_at_589_nm_by_polarisation": {"across c": 2.78, "along c": 2.74}, "birefringence_at_long_wavelengths": 0.024, "birefringence_at_589_nm": 0.045, "abbe_number": null, "onset_of_direct_absorption_at_1_per_μm_eV": 2.84, "onset_above_band_gap_eV": 0.83, "onset_of_direct_absorption_at_10_per_μm_eV": 3.09, "direct_absorption_at_589_nm_per_μm": 0, "efficiency_of_an_ideal_solar_cell_0.5_μm_thick_by_direct_absorption_percent": 5.2}, "ground_state": {"method": "r²SCAN+rVV10", "program": "dft", "energy_above_hull_meV_per_atom": 122, "magnetic_order": "none"}, "notes_on_the_results": {"notes": ["Every transition is moved up by 0.42 eV, which makes the least direct gap 2.67 eV, as in HSE06. The band gap in HSE06 is 2.01 eV, and without phonons nothing is absorbed between the two.", "The transition across r²SCAN+rVV10's least direct gap, at Γ, is allowed: its Kane energy 2|p|²/m is 1.34 eV, as a mean over polarisations (0.00 across c and 4.0 along c).", "Some polarisation reaches 1 per μm at 2.70 eV, and at 2.86 eV all of them do, a spread of 0.16 eV. By axis, it is first reached at 2.86 eV across c and 2.70 eV along c.", "Up to 10 eV, the mean ε₂, smoothed by 0.1 eV, has peaks of 12 at 4.6 eV, 10 at 5.6 eV and 9.3 at 6.4 eV.", "The mean index rises by 0.2452 from 656 to 486 nm, for an Abbe number of 7.2, which doesn't count, since the crystal absorbs at or near those wavelengths.", "Sunlight (AM1.5G) offers 14.3 mA/cm² above the band gap of 2.01 eV, of which a film 500 nm thick on a mirror, with no reflection at its front, absorbs 3.3 by direct transitions. With only the radiative loss of a perfect absorber with that gap, a film's efficiency would be 5.2%. With so indirect a gap a real film also absorbs with a phonon's help, as silicon does, and could be far more efficient.", "The remaining notes are on the crystal's structure and ground state.", "The crystal's strongest bonds, judged by their lengths, formed layers before its relaxation, and now form a three-dimensional network."]}, "run_times": {"this_property": ["HSE06 single point with band energies (4 atoms, 100 k-points, bands at 3 k-points): 8 s on 16 vCPUs (AMD EPYC).", "r²SCAN+rVV10 single point with independent-particle optics (4 atoms, 144 k-points, 47 bands, k·p interpolation between the k-points): 34 s on 4 vCPUs (Intel Xeon).", "r²SCAN+rVV10 single point with independent-particle optics (4 atoms, 144 k-points, 1 k-point for the optics, 9 empty bands): 21 s on 4 vCPUs (Intel Xeon).", "Together these used 5.8 vCPU-minutes."]}}